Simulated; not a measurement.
{"material": "amorphous SiO₂/largely crystalline HfO₂ with an oxide layer of 75% Sr and 25% Zr", "family": "dipole layers between amorphous silica and largely crystalline hafnia", "design": {"dopant": "Sr", "codopant": "Zr", "share": 25}, "added_cations_1e14_per_cm2": {"Sr": 5.44, "Zr": 1.81}, "method": "Learned potentials made this structure. NEP89 quenched the two films, and PET-MAD relaxed them, and then, with every mass set to 25 u, melted the middle of the stack at 5000 K, held it at 3200 K for 4.5 ps, cooled it to 1400 K in 9 ps and then to 100 K, and relaxed it. r²SCAN at 500 eV (PAW, Γ point, dipole correction) then relaxed it for up to 12 steps, towards 0.12 eV/Å. Atoms tagged 0 stayed where the potentials put them, and those tagged 2 moved as one body. The undoped stacks' and crystalline oxides' values were calculated beforehand in the DFT code, with the same PAW files. A threshold shift is the vacuum step of a blank, which is the same stack with a layer of HfO₂, less this stack's.", "check_against_measurements": "This method missed its check: for six elements, differences between mean shifts were 0.32 V off, where 0.25 was allowed and predicting no change gives 0.44. That supports a large change's direction, and not its size. The other quantities are unchecked. Measured with Sr alone, in other stacks: the most negative of five caps of unknown dose (Kirsch et al., Applied Physics Letters, 2008), whose shifts were 0.25 to 0.6 V in size (Sivasubramani et al., VLSI Symposium 2007). No measured shift was compared for Zr.", "limits": "There is no silicon channel, gate metal or fixed charge, and the layer was put at the interface by hand. The potentials have no explicit long-range electrostatics. PET-MAD's energies favour large dipoles more than r²SCAN's do, so it probably exaggerates differences between layers. The slab's free faces can set its gap. The melt's height is fixed by an assumed volume for each oxide, which the added thickness mostly repeats.", "note": "This is one small glass. Its step scatters from glass to glass by 0.6 to 1.2 V, depending on the layer, so only the mean of many is a prediction. A state's shares are as the DFT code divides it among the atoms, and another division would give other shares.", "zero_of_the_shifts": "The blank only adds HfO₂ to HfO₂, which should shift nothing, yet its vacuum step lies 0.26 ± 0.05 V from that of the stack with no layer, for an unknown cause. So the zero of these shifts is unsure by about that much, and those from the blank were mostly more negative than the measured ones.", "threshold_shift_of_all_cells_V": {"mean": -1.057, "standard_error": 0.075, "cells": 128, "mean_from_the_stack_with_no_layer": -0.793}, "r2SCAN": {"vacuum_step_hafnia_less_silica_eV": -0.98, "slab_gap_eV": 3.886, "highest_filled_state_shares": {"O": 0.95, "Si": 0.0, "Hf": 0.04, "Zr": 0.0, "Sr": 0.0}, "lowest_empty_state_shares": {"O": 0.43, "Si": 0.0, "Hf": 0.57, "Zr": 0.0, "Sr": 0.0}, "threshold_shift_V": 0.213, "largest_force_left_eV_per_angstrom": 0.106, "dopants": {"Sr": {"effective_coordination_number": 5.02, "oxygen_bond_angstrom": 2.522, "share_of_its_oxygens_on_Si": 0.57, "share_of_its_oxygens_on_Hf": 0.46}, "Zr": {"effective_coordination_number": 5.12, "oxygen_bond_angstrom": 2.059, "share_of_its_oxygens_on_Si": 0.73, "share_of_its_oxygens_on_Hf": 0.27}}, "Si_O_Si_bridges": 41, "oxygens_on_one_Si": 14, "O_O_bonds": 0}, "structure_from_the_learned_potentials": {"cell_angstrom": [10.5, 10.5, 29.0], "elements": "O Si Si O O Si Si O O Si O O O O O O Si Si O O O O O Si O O O O O Si O O Si Si Si O O O O O Si O Si O O Si O Si O O O O O O Si Si Si O Si O Si O O O O O Si Si Si O O O O O Hf O O O O O Hf O Hf O Hf O O O O Hf O O O O O Hf O Hf Hf O Hf O O Hf Hf O O O O Hf O O Hf O O Hf Hf O Hf Hf O Hf Hf O O O Hf O O O O Hf O Hf O O Hf Hf O O O O O O Zr O O O O Sr O Sr O Sr O Sr Sr Zr O Sr O O", "tags": "100010010110110111110011000011111010011100101100100110011100101100100111222212212121221211222221122221211212112212211212111111212112211222111111111111111111111111", "positions_angstrom": [[0.496, 4.831, 9.333], [0.858, 0.258, 6.571], [0.683, 7.931, 6.223], [0.767, 7.976, 7.854], [6.754, 5.786, 11.951], [5.648, 7.048, 6.478], [1.409, 3.101, 6.636], [4.371, 6.165, 12.812], [6.904, 7.275, 5.426], [5.206, 5.261, 11.746], [0.172, 7.992, 14.829], [8.52, 2.298, 8.099], [5.46, 0.291, 11.422], [6.568, 1.678, 13.254], [2.857, 6.079, 7.943], [3.017, 6.832, 14.962], [4.367, 6.097, 14.458], [6.953, 0.974, 11.869], [10.117, 6.518, 10.985], [1.897, 9.274, 10.213], [10.346, 3.455, 6.378], [1.143, 9.414, 5.689], [2.874, 4.192, 9.982], [9.594, 8.078, 11.0], [4.306, 6.373, 5.822], [8.108, 4.556, 6.877], [7.948, 8.412, 7.51], [8.141, 2.042, 5.626], [10.112, 8.742, 12.408], [7.98, 2.911, 9.563], [8.02, 7.829, 10.951], [2.418, 6.77, 10.404], [5.639, 9.253, 10.902], [8.178, 8.204, 5.89], [9.408, 8.507, 13.915], [1.36, 10.481, 8.094], [1.685, 6.778, 5.695], [1.154, 2.413, 10.761], [6.483, 9.391, 9.528], [2.686, 8.394, 12.572], [8.206, 0.493, 6.179], [6.148, 6.028, 7.626], [7.25, 7.282, 12.256], [6.993, 0.261, 7.274], [4.212, 4.518, 14.84], [2.826, 8.204, 11.011], [1.627, 2.932, 8.223], [8.802, 3.104, 6.702], [9.989, 9.085, 9.784], [5.395, 8.51, 7.207], [6.852, 3.969, 9.128], [9.024, 3.838, 10.452], [4.271, 8.601, 10.429], [9.749, 0.4, 6.693], [2.838, 5.842, 6.349], [1.399, 3.532, 9.672], [9.628, 5.317, 10.005], [6.056, 8.417, 12.272], [6.639, 9.308, 7.942], [1.596, 1.596, 6.003], [1.698, 1.533, 14.464], [2.412, 4.269, 6.063], [8.123, 10.451, 12.027], [7.313, 1.877, 10.551], [9.667, 7.594, 5.7], [8.064, 9.692, 5.184], [3.275, 5.715, 9.53], [0.899, 9.18, 8.944], [7.376, 5.182, 8.194], [8.544, 5.967, 8.992], [1.944, 1.475, 16.094], [4.776, 5.725, 10.203], [4.571, 6.62, 22.004], [4.241, 8.369, 23.815], [3.093, 10.12, 23.389], [7.05, 4.87, 23.769], [6.777, 3.789, 15.058], [9.494, 8.373, 23.812], [7.093, 10.123, 21.81], [1.085, 5.889, 17.737], [0.429, 1.37, 22.283], [8.32, 4.666, 19.666], [5.686, 4.869, 22.291], [7.661, 1.058, 19.434], [3.096, 3.12, 23.387], [1.798, 4.875, 23.765], [5.077, 1.41, 15.762], [7.099, 6.614, 21.808], [8.608, 5.182, 16.718], [1.076, 1.522, 18.322], [4.569, 3.12, 21.996], [4.567, 10.123, 22.005], [9.82, 6.624, 21.999], [1.796, 1.37, 23.755], [9.493, 4.875, 23.816], [6.346, 9.84, 19.047], [5.793, 8.122, 20.134], [8.349, 6.62, 23.392], [5.684, 1.372, 22.294], [9.491, 1.366, 23.811], [8.347, 3.121, 23.397], [8.218, 8.815, 19.55], [1.843, 3.124, 21.803], [3.527, 2.956, 19.972], [6.533, 5.163, 16.553], [7.099, 3.121, 21.811], [6.829, 9.484, 17.259], [9.819, 3.124, 22.007], [5.316, 1.896, 20.092], [9.851, 4.872, 18.268], [9.813, 10.12, 21.994], [7.052, 8.37, 23.761], [1.421, 6.552, 19.586], [1.843, 10.117, 21.802], [1.848, 6.62, 21.803], [6.964, 3.101, 19.572], [7.843, 6.76, 19.812], [4.238, 1.375, 23.815], [9.285, 10.491, 19.762], [3.095, 6.619, 23.39], [9.633, 6.841, 18.956], [3.672, 0.562, 16.861], [4.691, 6.261, 19.152], [2.552, 1.232, 20.042], [9.944, 0.22, 17.945], [0.468, 4.893, 20.2], [0.434, 4.874, 22.288], [3.101, 5.001, 19.67], [1.8, 8.372, 23.759], [3.076, 2.119, 13.759], [4.412, 10.183, 18.612], [8.347, 10.119, 23.391], [7.05, 1.374, 23.77], [2.66, 9.669, 19.766], [4.613, 5.429, 17.41], [4.24, 4.866, 23.81], [0.433, 8.374, 22.284], [5.682, 8.371, 22.291], [3.072, 2.514, 18.046], [6.686, 3.453, 17.716], [5.674, 4.729, 20.191], [0.822, 8.564, 20.149], [3.19, 7.68, 19.341], [1.958, 10.181, 18.014], [2.131, 8.61, 14.456], [0.301, 2.304, 14.183], [3.548, 9.538, 15.583], [5.754, 6.653, 15.121], [8.669, 9.613, 14.792], [6.162, 9.367, 14.945], [5.052, 3.711, 12.138], [10.317, 0.86, 12.138], [8.214, 7.389, 13.556], [2.523, 4.428, 16.57], [0.112, 1.424, 20.172], [3.529, 2.042, 11.365], [8.831, 2.591, 15.714], [5.22, 2.819, 14.289], [1.477, 0.018, 13.862], [9.215, 8.482, 17.034], [0.06, 3.093, 17.569], [6.708, 6.537, 18.251]]}, "structure_after_r2SCAN": {"cell_angstrom": [10.5, 10.5, 29.0], "elements": "O Si Si O O Si Si O O Si O O O O O O Si Si O O O O O Si O O O O O Si O O Si Si Si O O O O O Si O Si O O Si O Si O O O O O O Si Si Si O Si O Si O O O O O Si Si Si O O O O O Hf O O O O O Hf O Hf O Hf O O O O Hf O O O O O Hf O Hf Hf O Hf O O Hf Hf O O O O Hf O O Hf O O Hf Hf O Hf Hf O Hf Hf O O O Hf O O O O Hf O Hf O O Hf Hf O O O O O O Zr O O O O Sr O Sr O Sr O Sr Sr Zr O Sr O O", "tags": "100010010110110111110011000011111010011100101100100110011100101100100111222212212121221211222221122221211212112212211212111111212112211222111111111111111111111111", "positions_angstrom": [[0.461, 4.852, 9.278], [0.858, 0.258, 6.571], [0.683, 7.931, 6.223], [0.767, 7.976, 7.854], [6.699, 5.834, 11.937], [5.648, 7.048, 6.478], [1.409, 3.101, 6.636], [4.252, 6.279, 12.636], [6.904, 7.275, 5.426], [5.161, 5.339, 11.667], [0.147, 8.19, 14.823], [8.52, 2.298, 8.099], [5.426, 0.334, 11.404], [6.503, 1.774, 13.236], [2.857, 6.079, 7.943], [2.919, 7.052, 14.8], [4.264, 6.322, 14.282], [6.901, 1.029, 11.876], [10.111, 6.534, 10.978], [1.921, 9.292, 10.177], [10.346, 3.455, 6.378], [1.143, 9.414, 5.689], [2.83, 4.245, 9.988], [9.574, 8.092, 10.988], [4.306, 6.373, 5.822], [8.108, 4.556, 6.877], [7.948, 8.412, 7.51], [8.141, 2.042, 5.626], [10.086, 8.793, 12.378], [7.989, 2.927, 9.563], [8.002, 7.84, 10.943], [2.431, 6.816, 10.423], [5.662, 9.291, 10.9], [8.178, 8.204, 5.89], [9.361, 8.536, 13.875], [1.36, 10.481, 8.094], [1.685, 6.778, 5.695], [1.116, 2.45, 10.732], [6.502, 9.44, 9.522], [2.744, 8.627, 12.534], [8.206, 0.493, 6.179], [6.148, 6.028, 7.626], [7.235, 7.311, 12.27], [6.993, 0.261, 7.274], [4.129, 4.761, 14.746], [2.866, 8.263, 11.002], [1.627, 2.932, 8.223], [8.802, 3.104, 6.702], [9.987, 9.092, 9.772], [5.395, 8.51, 7.207], [6.852, 3.969, 9.128], [9.017, 3.866, 10.459], [4.317, 8.606, 10.394], [9.749, 0.4, 6.693], [2.838, 5.842, 6.349], [1.374, 3.568, 9.652], [9.618, 5.341, 9.996], [6.066, 8.47, 12.279], [6.639, 9.308, 7.942], [1.596, 1.596, 6.003], [1.618, 1.797, 14.3], [2.412, 4.269, 6.063], [8.031, 10.467, 12.04], [7.339, 1.895, 10.557], [9.667, 7.594, 5.7], [8.064, 9.692, 5.184], [3.254, 5.754, 9.525], [0.899, 9.18, 8.944], [7.376, 5.182, 8.194], [8.527, 5.984, 8.99], [1.806, 1.801, 15.933], [4.781, 5.746, 10.107], [4.408, 7.106, 21.838], [4.078, 8.856, 23.648], [2.93, 10.606, 23.222], [6.887, 5.356, 23.602], [6.689, 4.12, 14.908], [9.331, 8.859, 23.646], [6.93, 10.61, 21.643], [0.931, 6.379, 17.573], [0.266, 1.857, 22.116], [8.171, 5.094, 19.482], [5.523, 5.356, 22.124], [7.52, 1.535, 19.275], [2.933, 3.606, 23.22], [1.635, 5.362, 23.598], [4.992, 1.677, 15.663], [6.936, 7.1, 21.641], [8.457, 5.521, 16.562], [0.932, 1.979, 18.167], [4.406, 3.606, 21.829], [4.404, 10.609, 21.838], [9.657, 7.11, 21.833], [1.633, 1.857, 23.588], [9.33, 5.362, 23.649], [6.215, 10.314, 18.914], [5.648, 8.57, 19.952], [8.186, 7.107, 23.226], [5.521, 1.859, 22.127], [9.328, 1.852, 23.644], [8.184, 3.608, 23.231], [8.076, 9.277, 19.431], [1.68, 3.61, 21.636], [3.387, 3.421, 19.8], [6.383, 5.551, 16.404], [6.936, 3.607, 21.644], [6.7, 9.929, 17.146], [9.656, 3.611, 21.84], [5.168, 2.35, 19.954], [9.726, 5.322, 18.125], [9.65, 10.607, 21.828], [6.889, 8.856, 23.594], [1.279, 7.032, 19.419], [1.68, 10.604, 21.635], [1.685, 7.106, 21.636], [6.809, 3.561, 19.414], [7.68, 7.212, 19.644], [4.075, 1.861, 23.648], [9.146, 10.959, 19.613], [2.932, 7.106, 23.224], [9.457, 7.284, 18.78], [3.526, 0.925, 16.743], [4.544, 6.749, 18.97], [2.378, 1.725, 19.89], [9.805, 0.689, 17.798], [0.312, 5.377, 20.03], [0.271, 5.361, 22.121], [2.951, 5.469, 19.473], [1.637, 8.859, 23.593], [3.033, 2.32, 13.643], [4.265, 10.631, 18.509], [8.184, 10.606, 23.224], [6.886, 1.861, 23.603], [2.521, 10.138, 19.644], [4.45, 5.978, 17.208], [4.077, 5.352, 23.643], [0.27, 8.86, 22.118], [5.518, 8.858, 22.124], [2.955, 2.931, 17.867], [6.342, 3.9, 17.598], [5.522, 5.219, 20.029], [0.656, 9.043, 19.984], [3.036, 8.159, 19.183], [1.812, 10.629, 17.899], [2.076, 8.864, 14.397], [0.244, 2.564, 13.924], [3.425, 9.828, 15.532], [5.658, 6.93, 14.866], [8.522, 9.626, 14.67], [6.051, 9.779, 14.832], [5.004, 3.795, 12.073], [10.216, 0.934, 12.053], [8.292, 7.316, 13.499], [2.403, 4.888, 16.454], [-0.059, 1.921, 20.002], [3.492, 2.071, 11.316], [8.903, 3.263, 15.392], [5.171, 3.068, 14.204], [1.388, 0.252, 13.756], [9.138, 8.951, 16.945], [-0.0, 3.583, 17.367], [6.581, 6.961, 18.066]]}, "run_times": ["melt and quench of 2 cells with the learned potential PET-MAD, 64 runs (162 atoms): 3,407 to 6,170 s each on 4 vCPUs (AMD EPYC).", "r²SCAN relaxation, 128 runs (162 atoms): 111 to 1,262 s each on 16 vCPUs (AMD EPYC, Intel Xeon).", "HSE06 single point, 4 runs (162 atoms): 439 to 702 s each on 16 vCPUs (AMD EPYC)."]}